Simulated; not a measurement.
{"formula": "MgFe2F6", "space_group": "Pnnm", "property": "relaxed structure and formation energy", "method": {"name": "r²SCAN+U (U = 2.5 eV on Fe)", "program": "dft", "known_error": "On oxides and halides with a U in our tests, it missed measured formation enthalpies by 0.03 eV per atom and volumes by 1% on average. Its competing phases and elements may have used any of our builds. Put on one zero, their energies agreed within 0.13 meV per atom in nine of ten, but about one magnetic run in fifty ended in another state."}, "notes": ["A learned potential took the relaxation's first steps, and DFT finished it. No distortion of lower symmetry was looked for, except any that an order of spins or orbitals brings, so the crystal may be unstable against one.", "The hull is built from a list of measured and predicted phases of these elements, in the same method. Most of those were relaxed by a learned potential and then loosely by DFT, which in a few left the potential's cell as it was.", "The energies of the metals with a U, and of O₂, F₂ and Cl₂, each have a shift that is fitted to measured formation enthalpies.", "In our tests on fluorides of Cr and Co, the method favoured the metal's higher valence by about 0.2 eV per metal atom, which bears on the energy above the hull.", "A label such as F1 counts that element's sites, in the structure's order.", "The formation energy is relative to hcp Mg, Fe's fitted energy and F₂'s fitted energy.", "Our list of phases has no other structure of this formula, so none was compared.", "In our tests on five chlorides and bromides, the gap in r²SCAN with a U was up to 1.5 eV too narrow. We have tested no fluoride, whose gap may be several eV too narrow.", "r²SCAN+U can choose the wrong magnetic order, or give one to a crystal that really has none."], "caution": "Some of these results are doubtful; see the notes after them.", "structure": {"cell": {"a": 4.854, "b": 5.401, "c": 8.574}, "sites": [["Mg", "2a", 0, 0, 0], ["Fe", "4f", 0, 0.5, 0.1882], ["F", "4g", 0.1958, 0.32, 0], ["F", "8h", 0.2223, 0.8417, 0.168]], "relaxed_in": "r²SCAN+U (U = 2.5 eV on Fe)", "before_relaxation": {"source": "a calculated one from the Alexandria database", "space_group": "Pnnm", "cell": {"a": 4.915, "b": 5.464, "c": 8.735}, "sites": [["Mg", "2a", 0, 0, 0], ["Fe", "4f", 0, 0.5, 0.1879], ["F", "4g", 0.1928, 0.321, 0], ["F", "8h", 0.223, 0.8418, 0.1678]]}}, "values": {"formation_energy_eV_per_atom": -2.92, "energy_above_hull_meV_per_atom": 55, "band_gap_eV": 3.11, "gap_is_direct": true, "least_direct_gap_eV": 3.11, "density_g_per_cm3": 3.69, "volume_Å3_per_atom": 12.49, "magnetic_order": "antiferromagnetic", "kind_of_order_is_decided_in_this_method": true, "net_moment_μB_per_formula_unit": 0.0, "dimensions_of_bonding": 3, "is_polar": false, "nearest_neighbours_Å": {"Mg–F": 1.97, "Fe–F": 2.02}, "neighbours": {"Mg": "6 F (2 at 1.97 and 4 at 1.99 Å) [MgF₆ octahedron, angles 83 to 97°]", "Fe": "6 F (2 at 2.02, 2 at 2.11 and 2 at 2.14 Å) [FeF₆ octahedron, angles 77 to 105°]", "F1": "1 Mg at 1.97 Å and 2 Fe at 2.11 Å", "F2": "1 Mg at 1.99 Å and 2 Fe at 2.02 and 2.14 Å"}, "shortest_distances_of_other_pairs_Å": {"Mg–Fe": 3.15, "Fe–Fe": 3.23}, "lowest_mixture_of_other_formulas": [{"formula": "FeF2", "space_group": "P4_2/mnm", "share_of_atoms": 0.667, "formation_energy_eV_per_atom": -2.537, "structure_is_from": "the Materials Project"}, {"formula": "MgF2", "space_group": "P4_2/mnm", "share_of_atoms": 0.333, "formation_energy_eV_per_atom": -3.849, "structure_is_from": "the Materials Project"}], "energy_above_that_mixture_meV_per_atom": 55}, "notes_on_the_results": {"notes": ["Through its 6 F, Mg shares edges with 4 Fe, and corners with 4 Fe. Through its 6 F, Fe shares edges with 2 Mg and 1 Fe, and corners with 2 Mg and 4 Fe (Fe–F–Fe 131°).", "Occupations of the d shells' natural orbitals, out of 1 for each spin, with U = 2.5 eV on Fe: Fe, majority 1.00 × 5 and minority 1.00, 0.08, 0.07, 0.03, 0.02.", "The electrons with a U may settle in several states, and this is the lowest that a search found in this cell.", "The band gap is direct, at Γ. The valence bands are as high at the zone-boundary point k = (0.5, 0, 0.5), to within 0.01 eV. Here k is in the reciprocal axes of the conventional cell."]}, "run_times": {"relaxation_and_ground_state": ["The learned potential PET-OMat, first guess at the structure, which DFT may not use (18 atoms): 11 s on 4 vCPUs (AMD EPYC).", "r²SCAN+U single point (18 atoms, 48 k-points, spin-polarised): 46 s on 4 vCPUs (AMD EPYC).", "r²SCAN+U search for the lowest filling of the orbitals, 2 runs (18 atoms, 18 k-points, spin-polarised, light settings): 21 s to 8.6 min each on 4 vCPUs (AMD EPYC).", "r²SCAN+U single point, 12 runs (18 atoms): from 6 s (48 k-points, light settings) to 28 s (48 k-points, spin-polarised, light settings) on 4 vCPUs (AMD EPYC), summing to 3.2 min.", "r²SCAN+U single point, 12 runs (spin-polarised): from 10 s to 18 s (both of those: 36 atoms, 24 k-points, light settings) on 16 vCPUs (AMD EPYC), summing to 2.6 min.", "r²SCAN+U relaxation (18 atoms, 48 k-points, spin-polarised, 7 steps): 21 s on 16 vCPUs (AMD EPYC).", "r²SCAN+U single point with band energies, 2 runs (18 atoms, 180 k-points, spin-polarised): 17 s (bands at 20 k-points) and 23 s (bands at 93 k-points) on 16 vCPUs (AMD EPYC).", "Together these used 1.8 vCPU-hours."]}}